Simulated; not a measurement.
{"material": "amorphous Si₀.₈Al₀.₂O₁.₉ on Si", "family": "amorphous insulators on silicon, germanium and other cubic channels", "design": {"channel": "Si", "host": "Si", "guest": "Al", "share": 0.2, "nitrogen": 0}, "what": "one periodic stack of amorphous Si₀.₈Al₀.₂O₁.₉ and Si(001), with two interfaces", "formula": "Al8O92Si120", "method": "A stack is periodic, with two abrupt interfaces on Si(001), and has no native oxide, interlayer, hydrogen or fixed charge. The insulator has just enough extra anions to take the electrons of the faces' cut bonds. The insulator was melted and quenched between the faces by the learned potential PET-MAD, with every mass set to 25 u, under restraints that keep the channel whole, its back bonds free of anions, the anions apart and the film unpolarised. Then r²SCAN relaxed it for up to about eight steps at one k-point, with the channel's inner planes held, and lined up the two sides by the potentials at their atoms. The insulator's edges are medians over 6 cells of the glass alone, which PET-MAD quenched and r²SCAN relaxed. They are from PBE0 with 1/ε∞ of exact exchange, in one snapshot of PET-MAD's zero-point and 300 K vibrations. The channel's edges are HSE06's at r²SCAN's lattice, with the valence edge raised as spin–orbit coupling raises r²SCAN's. The code is our DFT code, but for the channel's lattice and spin–orbit shift and the glass's ε∞, which are VASP's.", "check_against_measurements": {"summary": "This method failed its check, against internal photoemission from one group on 12 channels and photoemission from seven groups on silicon. Between channels, a change in the insulator's conduction edge over the channel's valence edge was 0.68 eV off (root mean square), where 0.5 was allowed and predicting no change gives 0.70. A change of insulator was 0.69 eV off for electrons, against 0.64, and 0.87 for holes, against 0.92. Without silica, both were about twice as far off as predicting no change. Against internal photoemission, the conduction edges of insulators other than silica lay 0.5 eV too low on silicon, on average, and 0.5 eV too high on germanium. Barriers for holes were 0.7 eV too high on average, and Al₂O₃'s and HfO₂'s on silicon 0.9 to 2.3 eV too high. Nine of the alloy channels weren't compared, SiGe among them. The channel's gap, which the barrier for electrons subtracts, is unchecked, as are the density, the permittivity and the bonds.", "properties": {}}, "caveats": ["The potential feels no long-range field, and it sets where the ions near the interface end up, and so the interface's dipole. Melting eight pairs again in r²SCAN moved their mean barriers by up to 0.7 eV, and the standard errors leave that out.", "A stack has a gap if r²SCAN gives it over 0.3 eV at its one k-point. The others are averaged in, and the mean is unsound if they are the majority.", "By our own rule, a cell is partly crystallised if its cations' strongest Bragg peak is over half a perfect crystal's. Glassy ones have 0.15 to 0.4 of it, and some lie between.", "The hybrid's gaps of these glasses can miss those of real films by about 2 eV either way. Silica's is 9.9 eV against a measured 8.9 (Afanas'ev and Stesmans, 2000)."], "against_photoemission": "This very pair wasn't compared. In the check's SiO₂ on Si, the insulator's conduction edge over the channel's valence edge is 0.11 eV below the median of 3 series of measurements (whose values span 0.2 eV), and the barrier for holes is 1.13 eV above the median of 5 series of measurements (whose values span 0.5 eV). This design may miss by another amount.", "this_stack": {"electron_barrier_ev": 3.159, "hole_barrier_ev": 4.7, "r2scan_gap_at_one_k_point_ev": 0.155}, "mean_of_all_stacks": {"electron_barrier_ev": 2.781, "hole_barrier_ev": 5.078, "percent_with_a_gap": 80.0}, "partly_crystallised": false, "strongest_bragg_peak_of_the_cations": 0.24, "mean_atom_of_the_channel_faces": {"bonds_to_insulator_anions": 1.938, "bonds_to_insulator_cations": 0.0, "bonds_along_the_face": 0.0, "share_with_under_four_bonds": 0.188}, "largest_force_left_ev_angstrom": 0.094, "quench_ps": 13.8, "structure_from_learned_potential": {"lattice_angstrom": [[10.88, 0.0, 0.0], [0.0, 10.88, 0.0], [0.0, 0.0, 31.173]], "sites_fractional": [["Si", 0.004, 0.994, 0.4263], ["Si", 0.299, 0.2795, 0.4357], ["Si", 0.9704, 0.4809, 0.438], ["Si", 0.2887, 0.7536, 0.4317], ["Si", 0.4683, 0.9755, 0.4335], ["Si", 0.7756, 0.2685, 0.4392], ["Si", 0.517, 0.488, 0.4519], ["Si", 0.7085, 0.7262, 0.4519], ["Si", 0.1309, 0.3787, 0.3972], ["Si", 0.3763, 0.1256, 0.3901], ["Si", 0.1353, 0.8629, 0.3915], ["Si", 0.3997, 0.6122, 0.3927], ["Si", 0.6294, 0.3773, 0.3975], ["Si", 0.877, 0.1304, 0.3915], ["Si", 0.6251, 0.869, 0.3977], ["Si", 0.8608, 0.6297, 0.3994], ["Si", 0.008, 0.2555, 0.3498], ["Si", 0.2484, 0.0013, 0.348], ["Si", 0.9932, 0.7449, 0.3513], ["Si", 0.2529, 0.5039, 0.3507], ["Si", 0.507, 0.2526, 0.35], ["Si", 0.7477, 0.9971, 0.3512], ["Si", 0.5057, 0.7499, 0.3492], ["Si", 0.7483, 0.5029, 0.3512], ["Si", 0.125, 0.125, 0.3054], ["Si", 0.375, 0.375, 0.3054], ["Si", 0.125, 0.625, 0.3054], ["Si", 0.375, 0.875, 0.3054], ["Si", 0.625, 0.125, 0.3054], ["Si", 0.875, 0.375, 0.3054], ["Si", 0.625, 0.625, 0.3054], ["Si", 0.875, 0.875, 0.3054], ["Si", 0.0, 0.0, 0.2618], ["Si", 0.25, 0.25, 0.2618], ["Si", 0.0, 0.5, 0.2618], ["Si", 0.25, 0.75, 0.2618], ["Si", 0.5, 0.0, 0.2618], ["Si", 0.75, 0.25, 0.2618], ["Si", 0.5, 0.5, 0.2618], ["Si", 0.75, 0.75, 0.2618], ["Si", 0.125, 0.375, 0.2181], ["Si", 0.375, 0.125, 0.2181], ["Si", 0.125, 0.875, 0.2181], ["Si", 0.375, 0.625, 0.2181], ["Si", 0.625, 0.375, 0.2181], ["Si", 0.875, 0.125, 0.2181], ["Si", 0.625, 0.875, 0.2181], ["Si", 0.875, 0.625, 0.2181], ["Si", 0.0, 0.25, 0.1745], ["Si", 0.25, 0.0, 0.1745], ["Si", 0.0, 0.75, 0.1745], ["Si", 0.25, 0.5, 0.1745], ["Si", 0.5, 0.25, 0.1745], ["Si", 0.75, 0.0, 0.1745], ["Si", 0.5, 0.75, 0.1745], ["Si", 0.75, 0.5, 0.1745], ["Si", 0.125, 0.125, 0.1309], ["Si", 0.375, 0.375, 0.1309], ["Si", 0.125, 0.625, 0.1309], ["Si", 0.375, 0.875, 0.1309], ["Si", 0.625, 0.125, 0.1309], ["Si", 0.875, 0.375, 0.1309], ["Si", 0.625, 0.625, 0.1309], ["Si", 0.875, 0.875, 0.1309], ["Si", 0.9977, 0.0029, 0.0867], ["Si", 0.2438, 0.2537, 0.0859], ["Si", 0.0042, 0.4888, 0.0861], ["Si", 0.2535, 0.7486, 0.0891], ["Si", 0.5071, 0.9948, 0.0897], ["Si", 0.7455, 0.2562, 0.0887], ["Si", 0.4986, 0.5004, 0.0866], ["Si", 0.7519, 0.749, 0.087], ["Si", 0.1118, 0.3594, 0.0354], ["Si", 0.385, 0.1285, 0.051], ["Si", 0.1371, 0.8816, 0.0473], ["Si", 0.3692, 0.6204, 0.0435], ["Si", 0.6244, 0.3757, 0.0422], ["Si", 0.8608, 0.1284, 0.046], ["Si", 0.627, 0.8712, 0.0432], ["Si", 0.8875, 0.6266, 0.0456], ["Si", 0.9702, 0.2172, 0.9893], ["Si", 0.2911, 0.9857, 0.0077], ["Si", 0.0308, 0.7423, 0.0059], ["Si", 0.2177, 0.5211, 0.0004], ["Si", 0.5123, 0.228, 0.0021], ["Si", 0.7197, 0.0264, 0.0016], ["Si", 0.4826, 0.7632, 0.0025], ["Si", 0.7531, 0.5102, 0.0059], ["Si", 0.5595, 0.4918, 0.5556], ["Si", 0.939, 0.3747, 0.651], ["Al", 0.0422, 0.5679, 0.8717], ["O", 0.4676, 0.3209, 0.7544], ["O", 0.1584, 0.1253, 0.6178], ["O", 0.5604, 0.8209, 0.5643], ["O", 0.197, 0.5345, 0.868], ["O", 0.6407, 0.47, 0.7255], ["O", 0.9716, 0.7981, 0.7711], ["O", 0.4289, 0.9205, 0.8952], ["O", 0.0004, 0.2051, 0.8788], ["O", 0.47, 0.601, 0.5738], ["O", 0.6594, 0.182, 0.6185], ["Al", 0.9095, 0.9449, 0.6008], ["Si", 0.5578, 0.7607, 0.6926], ["Al", 0.1078, 0.7489, 0.7954], ["Si", 0.5993, 0.6033, 0.9297], ["O", 0.9843, 0.9774, 0.6485], ["O", 0.7846, 0.8563, 0.5869], ["O", 0.3483, 0.3533, 0.8862], ["Si", 0.2067, 0.997, 0.8337], ["O", 0.2255, 0.0614, 0.8785], ["Si", 0.689, 0.5887, 0.7497], ["O", 0.961, 0.4492, 0.8938], ["Si", 0.6389, 0.6918, 0.834], ["O", 0.8505, 0.2616, 0.6644], ["O", 0.2669, 0.2938, 0.6628], ["O", 0.3986, 0.3862, 0.4458], ["Si", 0.3107, 0.6629, 0.7266], ["O", 0.6265, 0.2601, 0.6966], ["O", 0.7799, 0.741, 0.8261], ["O", 0.0229, 0.886, 0.559], ["O", 0.787, 0.3045, 0.8662], ["O", 0.2242, 0.314, 0.7449], ["Si", 0.7213, 0.1925, 0.6656], ["Si", 0.2351, 0.791, 0.6437], ["Si", 0.0788, 0.8322, 0.8932], ["O", 0.0864, 0.1779, 0.5319], ["O", 0.705, 0.9967, 0.5273], ["O", 0.1644, 0.313, 0.8331], ["O", 0.7738, 0.1077, 0.8172], ["Si", 0.0575, 0.2137, 0.8299], ["O", 0.9308, 0.6598, 0.5737], ["O", 0.2697, 0.21, 0.4801], ["O", 0.2348, 0.7081, 0.7676], ["O", 0.2489, 0.302, 0.5756], ["Si", 0.8886, 0.6941, 0.7935], ["O", 0.6746, 0.7027, 0.7169], ["O", 0.7005, 0.5306, 0.5662], ["O", 0.956, 0.8356, 0.9752], ["O", 0.1974, 0.4445, 0.5085], ["Al", 0.0099, 0.0313, 0.5284], ["Si", 0.1509, 0.58, 0.4998], ["O", 0.3525, 0.7901, 0.6114], ["O", 0.7035, 0.3129, 0.7824], ["O", 0.2802, 0.4628, 0.9581], ["O", 0.3702, 0.8701, 0.451], ["O", 0.7187, 0.558, 0.9588], ["O", 0.7904, 0.9925, 0.957], ["O", 0.5681, 0.0105, 0.8339], ["O", 0.9869, 0.9872, 0.4769], ["O", 0.2766, 0.0619, 0.9645], ["Si", 0.6953, 0.8566, 0.5451], ["O", 0.7323, 0.7755, 0.5018], ["O", 0.7489, 0.0587, 0.687], ["O", 0.5942, 0.0958, 0.7541], ["O", 0.1116, 0.755, 0.6184], ["O", 0.7167, 0.9223, 0.764], ["O", 0.8788, 0.3691, 0.4558], ["Si", 0.2607, 0.4145, 0.8491], ["Si", 0.1609, 0.2806, 0.6997], ["O", 0.3378, 0.9473, 0.8152], ["O", 0.0129, 0.0805, 0.9712], ["O", 0.6434, 0.6359, 0.8826], ["Si", 0.3427, 0.3991, 0.7582], ["O", 0.5423, 0.7156, 0.9576], ["O", 0.1118, 0.0866, 0.8084], ["O", 0.896, 0.2856, 0.95], ["O", 0.8642, 0.5006, 0.6443], ["O", 0.4185, 0.1692, 0.6139], ["O", 0.8329, 0.5876, 0.7629], ["O", 0.5696, 0.9089, 0.6931], ["O", 0.4432, 0.2828, 0.9607], ["O", 0.4411, 0.7318, 0.7225], ["O", 0.9754, 0.9404, 0.901], ["O", 0.1176, 0.1349, 0.699], ["O", 0.719, 0.1974, 0.4811], ["Si", 0.0533, 0.7383, 0.5713], ["O", 0.5228, 0.7835, 0.8328], ["Si", 0.5412, 0.2263, 0.5907], ["O", 0.1494, 0.6698, 0.5413], ["O", 0.5038, 0.4926, 0.9296], ["Si", 0.3918, 0.3968, 0.9324], ["Al", 0.0347, 0.2015, 0.5847], ["O", 0.3386, 0.5173, 0.7273], ["Si", 0.6254, 0.1049, 0.5058], ["O", 0.13, 0.8576, 0.8409], ["Al", 0.2936, 0.974, 0.9183], ["Si", 0.6585, 0.9935, 0.7213], ["Si", 0.61, 0.3318, 0.7414], ["Si", 0.283, 0.2273, 0.6172], ["O", 0.3403, 0.4463, 0.8071], ["O", 0.2329, 0.6648, 0.4684], ["O", 0.3832, 0.8715, 0.9942], ["O", 0.5514, 0.174, 0.5429], ["Si", 0.9103, 0.3133, 0.8971], ["O", 0.0086, 0.6275, 0.8189], ["O", 0.6127, 0.1244, 0.9879], ["O", 0.5302, 0.4629, 0.5056], ["O", 0.6108, 0.6159, 0.4552], ["O", 0.6138, 0.5961, 0.7953], ["O", 0.53, 0.3733, 0.5865], ["Si", 0.9361, 0.9655, 0.9497], ["Al", 0.2074, 0.2909, 0.5219], ["Si", 0.1147, 0.0343, 0.6605], ["O", 0.9942, 0.3406, 0.6042], ["O", 0.0474, 0.3714, 0.6874], ["Si", 0.485, 0.7321, 0.5975], ["O", 0.1205, 0.6316, 0.9881], ["O", 0.524, 0.0455, 0.475], ["Si", 0.7995, 0.2539, 0.8164], ["O", 0.0158, 0.7029, 0.8986], ["O", 0.9214, 0.0872, 0.5739], ["O", 0.0137, 0.5636, 0.4794], ["O", 0.2409, 0.6932, 0.682], ["O", 0.5565, 0.7139, 0.6432], ["Al", 0.828, 0.5618, 0.5951], ["O", 0.219, 0.9294, 0.6641], ["Si", 0.6636, 0.0322, 0.796], ["O", 0.1927, 0.8493, 0.9246], ["O", 0.9429, 0.2682, 0.8016], ["Si", 0.46, 0.9139, 0.8454]]}, "structure_after_r2scan": {"lattice_angstrom": [[10.88, 0.0, 0.0], [0.0, 10.88, 0.0], [0.0, 0.0, 31.173]], "sites_fractional": [["Si", 0.0037, 0.9943, 0.4236], ["Si", 0.2926, 0.2795, 0.4317], ["Si", 0.9687, 0.4814, 0.4346], ["Si", 0.2873, 0.755, 0.4308], ["Si", 0.4659, 0.9778, 0.431], ["Si", 0.7766, 0.2676, 0.4365], ["Si", 0.5104, 0.4896, 0.447], ["Si", 0.7059, 0.7244, 0.4483], ["Si", 0.1284, 0.3809, 0.3951], ["Si", 0.3734, 0.1253, 0.3879], ["Si", 0.1346, 0.8602, 0.3906], ["Si", 0.3965, 0.6139, 0.392], ["Si", 0.6288, 0.3744, 0.3967], ["Si", 0.8766, 0.1309, 0.3895], ["Si", 0.6238, 0.8705, 0.397], ["Si", 0.8577, 0.6288, 0.3974], ["Si", 0.0083, 0.2561, 0.3485], ["Si", 0.2469, 0.9997, 0.347], ["Si", 0.9912, 0.7433, 0.3504], ["Si", 0.2524, 0.5044, 0.3497], ["Si", 0.5066, 0.2519, 0.3492], ["Si", 0.7468, 0.9956, 0.3503], ["Si", 0.5051, 0.7499, 0.3487], ["Si", 0.746, 0.5003, 0.3501], ["Si", 0.125, 0.125, 0.3054], ["Si", 0.375, 0.375, 0.3054], ["Si", 0.125, 0.625, 0.3054], ["Si", 0.375, 0.875, 0.3054], ["Si", 0.625, 0.125, 0.3054], ["Si", 0.875, 0.375, 0.3054], ["Si", 0.625, 0.625, 0.3054], ["Si", 0.875, 0.875, 0.3054], ["Si", 0.0, 0.0, 0.2618], ["Si", 0.25, 0.25, 0.2618], ["Si", 0.0, 0.5, 0.2618], ["Si", 0.25, 0.75, 0.2618], ["Si", 0.5, 0.0, 0.2618], ["Si", 0.75, 0.25, 0.2618], ["Si", 0.5, 0.5, 0.2618], ["Si", 0.75, 0.75, 0.2618], ["Si", 0.125, 0.375, 0.2181], ["Si", 0.375, 0.125, 0.2181], ["Si", 0.125, 0.875, 0.2181], ["Si", 0.375, 0.625, 0.2181], ["Si", 0.625, 0.375, 0.2181], ["Si", 0.875, 0.125, 0.2181], ["Si", 0.625, 0.875, 0.2181], ["Si", 0.875, 0.625, 0.2181], ["Si", 0.0, 0.25, 0.1745], ["Si", 0.25, 0.0, 0.1745], ["Si", 0.0, 0.75, 0.1745], ["Si", 0.25, 0.5, 0.1745], ["Si", 0.5, 0.25, 0.1745], ["Si", 0.75, 0.0, 0.1745], ["Si", 0.5, 0.75, 0.1745], ["Si", 0.75, 0.5, 0.1745], ["Si", 0.125, 0.125, 0.1309], ["Si", 0.375, 0.375, 0.1309], ["Si", 0.125, 0.625, 0.1309], ["Si", 0.375, 0.875, 0.1309], ["Si", 0.625, 0.125, 0.1309], ["Si", 0.875, 0.375, 0.1309], ["Si", 0.625, 0.625, 0.1309], ["Si", 0.875, 0.875, 0.1309], ["Si", 0.9959, 0.0041, 0.0863], ["Si", 0.2434, 0.2545, 0.0855], ["Si", 0.0028, 0.4891, 0.0854], ["Si", 0.2521, 0.7497, 0.0888], ["Si", 0.5063, 0.9957, 0.0891], ["Si", 0.7445, 0.2568, 0.0881], ["Si", 0.4964, 0.503, 0.086], ["Si", 0.7492, 0.751, 0.0866], ["Si", 0.1107, 0.3593, 0.034], ["Si", 0.3832, 0.1282, 0.0503], ["Si", 0.1349, 0.8824, 0.0467], ["Si", 0.3664, 0.6223, 0.0422], ["Si", 0.62, 0.3754, 0.0409], ["Si", 0.8575, 0.1281, 0.0443], ["Si", 0.624, 0.8719, 0.0414], ["Si", 0.8857, 0.6292, 0.045], ["Si", 0.9672, 0.2167, 0.9877], ["Si", 0.287, 0.9875, 0.0069], ["Si", 0.0297, 0.7426, 0.005], ["Si", 0.2151, 0.523, 0.9991], ["Si", 0.5083, 0.2269, 0.0006], ["Si", 0.7152, 0.0278, 0.9994], ["Si", 0.4762, 0.7665, 0.0005], ["Si", 0.7467, 0.5164, 0.0055], ["Si", 0.5474, 0.4942, 0.5515], ["Si", 0.9406, 0.3718, 0.6463], ["Al", 0.0378, 0.5678, 0.8683], ["O", 0.4674, 0.3246, 0.7472], ["O", 0.1555, 0.1227, 0.6136], ["O", 0.5498, 0.8205, 0.5593], ["O", 0.191, 0.5334, 0.8611], ["O", 0.6351, 0.4821, 0.7248], ["O", 0.9617, 0.8117, 0.7719], ["O", 0.4286, 0.9475, 0.8946], ["O", 0.9977, 0.2059, 0.8765], ["O", 0.4566, 0.6027, 0.5693], ["O", 0.6569, 0.1928, 0.6158], ["Al", 0.8988, 0.9454, 0.5979], ["Si", 0.5429, 0.7685, 0.6879], ["Al", 0.0983, 0.7544, 0.7935], ["Si", 0.5925, 0.6042, 0.929], ["O", 0.9782, 0.9808, 0.6444], ["O", 0.7736, 0.8574, 0.5837], ["O", 0.3455, 0.3572, 0.8846], ["Si", 0.1997, 0.9992, 0.8329], ["O", 0.2139, 0.0649, 0.8776], ["Si", 0.6773, 0.6052, 0.7476], ["O", 0.9547, 0.4489, 0.8891], ["Si", 0.6295, 0.7014, 0.8343], ["O", 0.8613, 0.2489, 0.6566], ["O", 0.2612, 0.2958, 0.6575], ["O", 0.3928, 0.3846, 0.4421], ["Si", 0.2995, 0.6665, 0.7226], ["O", 0.6453, 0.2748, 0.6943], ["O", 0.7708, 0.7501, 0.8268], ["O", 0.0101, 0.8837, 0.5555], ["O", 0.7833, 0.299, 0.864], ["O", 0.2247, 0.3152, 0.7401], ["Si", 0.7251, 0.1955, 0.6619], ["Si", 0.2242, 0.7893, 0.6394], ["Si", 0.0785, 0.8319, 0.8921], ["O", 0.0794, 0.1746, 0.5287], ["O", 0.6987, 0.9928, 0.5219], ["O", 0.1664, 0.3075, 0.8298], ["O", 0.7719, 0.1092, 0.81], ["Si", 0.0546, 0.2135, 0.8279], ["O", 0.9185, 0.6574, 0.5709], ["O", 0.2576, 0.208, 0.4751], ["O", 0.2187, 0.7142, 0.7621], ["O", 0.2526, 0.2952, 0.5701], ["Si", 0.8783, 0.7069, 0.7933], ["O", 0.6605, 0.711, 0.7117], ["O", 0.688, 0.5341, 0.5629], ["O", 0.9568, 0.8343, 0.9729], ["O", 0.1887, 0.4423, 0.5055], ["Al", 0.0012, 0.0296, 0.5254], ["Si", 0.1472, 0.5798, 0.4973], ["O", 0.3371, 0.7916, 0.605], ["O", 0.7013, 0.3202, 0.7807], ["O", 0.2755, 0.4681, 0.9555], ["O", 0.3694, 0.8717, 0.4493], ["O", 0.7137, 0.566, 0.9583], ["O", 0.7867, 0.9904, 0.955], ["O", 0.5611, 0.0245, 0.8287], ["O", 0.9831, 0.9848, 0.4737], ["O", 0.2644, 0.0656, 0.9644], ["Si", 0.687, 0.8544, 0.5412], ["O", 0.7278, 0.7716, 0.4987], ["O", 0.7407, 0.0584, 0.6818], ["O", 0.5887, 0.1031, 0.7482], ["O", 0.0979, 0.7551, 0.6154], ["O", 0.7026, 0.924, 0.759], ["O", 0.8795, 0.3689, 0.453], ["Si", 0.2597, 0.4119, 0.8461], ["Si", 0.1588, 0.282, 0.6955], ["O", 0.3328, 0.9548, 0.8146], ["O", 0.0089, 0.0813, 0.9683], ["O", 0.6324, 0.6336, 0.8808], ["Si", 0.3421, 0.4002, 0.7546], ["O", 0.5303, 0.7175, 0.9546], ["O", 0.1052, 0.0854, 0.806], ["O", 0.8944, 0.2872, 0.9478], ["O", 0.8558, 0.4913, 0.6397], ["O", 0.4168, 0.1675, 0.6113], ["O", 0.8209, 0.6078, 0.7604], ["O", 0.556, 0.9167, 0.6874], ["O", 0.4332, 0.2811, 0.9599], ["O", 0.4265, 0.742, 0.7181], ["O", 0.9733, 0.9383, 0.8996], ["O", 0.1151, 0.1365, 0.6947], ["O", 0.72, 0.1979, 0.4788], ["Si", 0.0408, 0.7363, 0.5684], ["O", 0.5179, 0.7975, 0.8352], ["Si", 0.537, 0.2295, 0.5879], ["O", 0.1383, 0.668, 0.539], ["O", 0.5039, 0.4879, 0.9295], ["Si", 0.3873, 0.3974, 0.9317], ["Al", 0.028, 0.1984, 0.5817], ["O", 0.3335, 0.5226, 0.7256], ["Si", 0.6232, 0.107, 0.5027], ["O", 0.1272, 0.8584, 0.8392], ["Al", 0.2878, 0.983, 0.9178], ["Si", 0.6478, 0.9969, 0.7161], ["Si", 0.6124, 0.3413, 0.7389], ["Si", 0.2803, 0.2248, 0.6129], ["O", 0.3427, 0.439, 0.8043], ["O", 0.2361, 0.6646, 0.468], ["O", 0.3789, 0.8759, 0.9904], ["O", 0.5521, 0.1752, 0.5406], ["Si", 0.9064, 0.3125, 0.8951], ["O", 0.998, 0.6334, 0.8165], ["O", 0.6094, 0.1259, 0.9842], ["O", 0.5213, 0.4668, 0.5013], ["O", 0.6068, 0.616, 0.4508], ["O", 0.6008, 0.6166, 0.7925], ["O", 0.5188, 0.3752, 0.5822], ["Si", 0.9327, 0.9645, 0.9483], ["Al", 0.1998, 0.2879, 0.518], ["Si", 0.1096, 0.0344, 0.657], ["O", 0.002, 0.3424, 0.6], ["O", 0.045, 0.3737, 0.684], ["Si", 0.4713, 0.7343, 0.5926], ["O", 0.1178, 0.633, 0.9855], ["O", 0.5189, 0.0561, 0.4712], ["Si", 0.7971, 0.2552, 0.8137], ["O", 0.0182, 0.7013, 0.8964], ["O", 0.9126, 0.0868, 0.5704], ["O", 0.0125, 0.5686, 0.4747], ["O", 0.234, 0.6878, 0.6764], ["O", 0.54, 0.719, 0.6389], ["Al", 0.8155, 0.5599, 0.5923], ["O", 0.2111, 0.9269, 0.6606], ["Si", 0.6562, 0.0383, 0.7904], ["O", 0.1961, 0.8504, 0.9214], ["O", 0.9411, 0.2708, 0.7994], ["Si", 0.4564, 0.9303, 0.8451]]}, "definitions": "The barrier for holes is the channel's valence edge less the insulator's, and that for electrons is the insulator's conduction edge less the channel's. By our own rule, the glass's valence edge passes over one filled level for every 20 anions, which in oxides usually puts it 0.2 to 0.7 eV under the highest, and with nitrogen can put it further. Its conduction edge passes over up to as many empty levels that are spread over fewer than ten atoms.", "run_times": ["r²SCAN and HSE06 on the channel's crystal in our DFT code (8 atoms): 26 s on 16 vCPUs (Intel Xeon).", "melt, quench and vibrations of the glass with PET-MAD, 6 runs (116 atoms): 2,184 to 2,346 s each on 4 vCPUs (AMD EPYC).", "r²SCAN relaxation of the glass in our DFT code, 6 runs (116 atoms): 107 to 225 s each on 16 vCPUs (AMD EPYC, Intel Xeon).", "levels of the glass in our DFT code, once with HSE06 and twice with dielectric-dependent PBE0, 6 runs (116 atoms): 189 to 423 s each on 16 vCPUs (AMD EPYC).", "melt and quench of the insulator on the channel with PET-MAD, 10 runs (220 atoms): 942 to 1,181 s each on 16 vCPUs (AMD EPYC).", "r²SCAN relaxation of the stack in our DFT code, 10 runs (220 atoms): 77 to 316 s each on 16 vCPUs (AMD EPYC, Intel Xeon)."]}